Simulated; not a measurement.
{"formula": "Ba2ZnF8", "space_group": "C2/m", "property": "Bader charges", "method": {"name": "r²SCAN, with Bader's analysis of the density", "program": "our DFT code", "known_error": "In our tests on over 100 crystals, our DFT code's and VASP's mean charges of an element differed by 0.01 e in the median, and by about 0.3 e at most, in perchlorates, where our DFT code's match a calculation with all the electrons."}, "notes": ["Sites are numbered by element in the order of the structure's list, and are given only where an element's atoms differ by 0.05 e or more.", "A Bader charge is not an oxidation state: in a salt it's usually smaller, and in an alloy it also counts how the atoms share the space.", "Our own script averages the atoms' charges, and gives any maximum of the density on a bond between two like atoms of a non-metal or metalloid to those atoms.", "The remaining notes are on the crystal's structure and ground state.", "Where the moments lie on non-metals, the gap in r²SCAN can be far narrower than a hybrid functional's.", "r²SCAN can choose the wrong magnetic order, or give one to a crystal that really has none."], "values": {"mean_charges_e": {"Ba": 1.75, "Zn": 1.71, "F": -0.65}, "charges_of_unlike_sites_e": {"F1": -0.66, "F2": -0.67, "F3": -0.82, "F4": -0.45}, "mean_basin_volumes_Å3": {"Ba": 22.9, "Zn": 7.9, "F": 13.5}}, "structure": {"cell": {"a": 14.852, "b": 4.562, "c": 5.09, "beta": 110.14}, "sites": [["Ba", "4i", 0.3334, 0, 0.3263], ["Zn", "2a", 0, 0, 0], ["F", "4i", 0.0803, 0, 0.3698], ["F", "4i", 0.1126, 0, 0.9168], ["F", "4i", 0.2698, 0, 0.757], ["F", "4i", 0.4979, 0, 0.1854]], "relaxed_in": "r²SCAN", "starting_structure": "a calculated one from the Alexandria database"}, "ground_state": {"method": "r²SCAN", "program": "our DFT code", "energy_above_hull_meV_per_atom": 60, "magnetic_order": "antiferromagnetic"}, "run_times": {"this_property": ["Our DFT code, r²SCAN single point with Bader charges (22 atoms, 120 k-points, spin-polarised): 50 s on 16 vCPUs (AMD EPYC)."]}}